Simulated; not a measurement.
{"formula": "SrCu2O3", "space_group": "Cmmm", "property": "phonon spectrum", "method": {"name": "harmonic phonons by finite displacements in r²SCAN", "program": "The DFT code for the forces and phonopy 4.13 for the interpolation, with our own scripts for the force constants and sums", "known_error": "In our tests of r²SCAN on magnetic insulators, mostly with a U, the highest optical frequency at Γ, without any longitudinal shift, was typically 1% from the measured one and at worst 35% (17 crystals), and the entropy, which lacks the spins' part, up to 22% too low (4)."}, "notes": ["The force constants are from frozen waves at 10 distinct wavevectors, on a superlattice that is at least 10 Å across.", "Its magnetic state has less symmetry than its space group, as has any distortion that comes with it, which can split modes, and where it makes two kinds of one named point, the softer is listed.", "The LO–TO splitting is from Born charges and ε∞ found by perturbation theory with PBEsol+U, on the crystal as relaxed in PBEsol+U, with a U of 7 eV on Cu, so the longitudinal modes and the highest frequency are less sure than the rest.", "The optical frequencies at Γ are without the shift of the longitudinal modes.", "The sums over the modes are given whether or not the crystal survives to each temperature, and leave out anharmonicity, thermal expansion and the spins' part.", "An instability between the calculated wavevectors could be missed, as could a weak one to a uniform strain.", "The Debye temperature is that of a Debye spectrum with the same mean frequency, and can lie far from the usual one, which rests on the sound waves.", "The dispersion's lines are in the reciprocal axes of the conventional cell, and run from Γ up to the wave that doubles the primitive cell. A point with * is interpolated, which is least sure for the lowest branches, and can make a real mode imaginary. At ζ = 0 the longitudinal modes have their shift for that direction. The moments make some equivalent directions unlike. Each line is only one of those, and its indices don't say which.", "Wavevectors q are in the reciprocal axes of the conventional cell. After ≡ comes the shortest equivalent one.", "The remaining notes are on the crystal's structure and ground state.", "The measured crystal that matches it was made under high pressure, and may be only metastable at normal pressure.", "r²SCAN can choose the wrong magnetic order, or give one to a crystal that really has none."], "caution": "The crystal's structure or ground state is in some doubt; see the notes after the results.", "values": {"has_imaginary_modes": false, "highest_frequency_cm-1": 665, "optical_frequencies_at_gamma_cm-1": [123, 135, 151, 165, 170, 209, 224, 272, 308, 310, 499, 526, 542, 550, 601], "highest_longitudinal_frequency_at_gamma_cm-1": 665, "frequencies_at_zone_boundary_cm-1": {"q = (1, 0, 0) ≡ (0, 1, 0)": [32, 92, 102, 128, 141, 148, 189, 207, 211, 211, 242, 265, 306, 491, 507, 554, 599, 643], "q = (1, 0, 1/2) ≡ (0, 1, 1/2)": [51, 106, 121, 124, 145, 166, 201, 227, 240, 262, 301, 324, 327, 487, 500, 545, 551, 629], "q = (0, 0, 1/2)": [83, 88, 95, 99, 121, 151, 214, 223, 251, 261, 301, 329, 354, 497, 524, 529, 545, 595], "q = (1/2, 1/2, 0)": [92, 116, 117, 137, 162, 171, 174, 200, 239, 250, 284, 294, 324, 419, 426, 536, 558, 609], "q = (1/2, 1/2, 1/2)": [94, 117, 139, 159, 165, 178, 222, 242, 266, 266, 277, 287, 289, 404, 426, 530, 541, 599]}, "dispersion_cm-1": {"(ζ, 0, 0)": {"ζ = 0": [0, 0, 0, 123, 135, 156, 165, 170, 209, 224, 272, 310, 326, 526, 542, 550, 564, 601], "ζ = 1/4*": [48, 85, 127, 137, 148, 158, 162, 184, 186, 264, 269, 290, 338, 453, 496, 543, 563, 615], "ζ = 1/2*": [91, 117, 125, 128, 160, 172, 184, 200, 230, 238, 289, 295, 339, 395, 446, 528, 566, 606], "ζ = 3/4*": [74, 100, 116, 123, 135, 174, 192, 208, 215, 244, 249, 264, 329, 419, 496, 535, 589, 627], "ζ = 1": [32, 92, 102, 128, 141, 148, 189, 207, 211, 211, 242, 265, 306, 491, 507, 554, 599, 643]}, "(0, ζ, 0)": {"ζ = 0": [0, 0, 0, 123, 135, 151, 165, 188, 209, 224, 272, 308, 310, 499, 542, 550, 550, 665], "ζ = 1/4*": [12, 32, 53, 115, 139, 149, 170, 187, 209, 223, 272, 303, 308, 498, 537, 550, 557, 663], "ζ = 1/2*": [22, 62, 102, 103, 142, 144, 179, 186, 209, 218, 269, 285, 307, 495, 524, 552, 572, 658], "ζ = 3/4*": [29, 88, 95, 136, 137, 142, 187, 193, 210, 213, 261, 267, 307, 492, 512, 553, 590, 649], "ζ = 1": [32, 92, 102, 128, 141, 148, 189, 207, 211, 211, 242, 265, 306, 491, 507, 554, 599, 643]}, "(0, 0, ζ)": {"ζ = 0": [0, 0, 0, 127, 135, 151, 170, 186, 209, 224, 308, 310, 368, 499, 526, 542, 550, 601], "ζ = 1/8*": [19, 28, 50, 133, 145, 147, 167, 196, 217, 224, 308, 309, 370, 499, 525, 537, 549, 598], "ζ = 1/4*": [43, 54, 82, 124, 138, 162, 175, 221, 227, 233, 304, 315, 370, 498, 525, 528, 548, 593], "ζ = 3/8*": [68, 76, 93, 111, 127, 155, 201, 222, 246, 252, 302, 325, 361, 497, 524, 528, 546, 594], "ζ = 1/2": [83, 88, 95, 99, 121, 151, 214, 223, 251, 261, 301, 329, 354, 497, 524, 529, 545, 595]}}, "density_of_states": {"bin_width_cm-1": 40, "percent_of_modes": [0, 3, 10, 15, 10, 10, 11, 8, 4, 0, 3, 4, 3, 9, 3, 5, 0]}, "mean_frequency_cm-1": 287, "mean_frequency_by_element_cm-1": {"Sr": 141, "Cu": 220, "O": 381}, "debye_temperature_of_the_mean_frequency_K": 551, "widest_gap_cm-1": 22, "branch_groups": [{"branches": 13, "range_cm-1": [0, 371], "kinetic_energy_percent": {"Cu": 42, "O": 35, "Sr": 23}}, {"branches": 5, "range_cm-1": [393, 665], "kinetic_energy_percent": {"O": 88, "Cu": 11}}], "zero_point_energy_meV_per_atom": 53.4, "vibrational_free_energy_meV_per_atom": {"50 K": 53, "100 K": 51, "200 K": 40, "298 K": 19, "600 K": -81, "1000 K": -272}, "vibrational_entropy_J_per_K_mol_atoms": {"50 K": 1.6, "100 K": 6.3, "200 K": 15.9, "298 K": 23.6, "600 K": 39.3, "1000 K": 51.6}, "isochoric_heat_capacity_J_per_K_mol_atoms": {"50 K": 3.8, "100 K": 10.2, "200 K": 17.5, "298 K": 20.7, "600 K": 23.7, "1000 K": 24.5}, "isochoric_specific_heat_at_298_K_J_per_g_K": 0.474, "mean_on_site_force_constant_N_per_m": {"Sr": 113, "Cu": 239, "O": 160}, "rms_displacement_along_one_axis_at_298_K_Å": {"Sr": 0.081, "Cu": 0.079, "O": 0.092}, "rms_displacement_along_one_axis_at_0_K_Å": {"Sr": 0.039, "Cu": 0.04, "O": 0.06}, "rms_displacement_by_axis_at_298_K_Å": {"Sr": {"a": 0.075, "b": 0.086, "c": 0.081}, "Cu": {"a": 0.063, "b": 0.062, "c": 0.105}, "O": {"a": 0.076, "b": 0.071, "c": 0.121}}}, "measured": ["Measured: Debye temperature 400 K (calorimetric, approximate value, low-temperature specific heat)."], "structure": {"cell": {"a": 3.92, "b": 11.526, "c": 3.504}, "sites": [["Sr", "2a", 0, 0, 0], ["Cu", "4j", 0, 0.3347, 0.5], ["O", "2c", 0.5, 0, 0.5], ["O", "4j", 0, 0.1703, 0.5]], "relaxed_in": "r²SCAN", "starting_structure": "a measured one from the Crystallography Open Database"}, "ground_state": {"method": "r²SCAN", "program": "dft", "energy_above_hull_meV_per_atom": 8, "magnetic_order": "antiferromagnetic"}, "notes_on_the_results": {"notes": ["The zone's boundary is listed only where a wave doubles the cell. The softest mode there has 43% of its kinetic energy on Sr, 34% on Cu and 23% on O, and moves the atoms mostly along c. O moves furthest.", "The forces are those of its calculated antiferromagnetic order at 0 K.", "The remaining notes are on the crystal's structure and ground state.", "Without a U, the gap in r²SCAN of a compound with moments on an open d shell can be several times too narrow."]}, "run_times": {"this_property": ["r²SCAN single point (12 atoms, 144 k-points, spin-polarised): 12 s on 4 vCPUs (AMD EPYC).", "r²SCAN single point, 63 runs (spin-polarised): from 7 s (12 atoms, 144 k-points) to 41 s (24 atoms, 72 k-points) on 16 vCPUs, summing to 18 min.", "r²SCAN single point, 18 runs (24 atoms, 72 k-points, spin-polarised): 25 to 41 s each on 16 vCPUs (AMD EPYC), summing to 10 min.", "PBEsol+U single point, 5 runs (12 atoms, spin-polarised): from 4 s (45 k-points, light settings) to 12 s (245 k-points) on 4 vCPUs (AMD EPYC), summing to 35 s.", "PBEsol+U search for the lowest filling of the orbitals, 2 runs (12 atoms, 18 k-points, spin-polarised, light settings): 4 to 5 s each on 4 vCPUs (AMD EPYC).", "PBEsol+U relaxation (12 atoms, 60 k-points, spin-polarised, 7 steps): 14 s on 4 vCPUs (AMD EPYC).", "PBEsol+U single point with band energies, 4 runs (12 atoms, 245 k-points, spin-polarised): from 9 s (bands at 30 k-points) to 12 s (bands at 72 k-points) on 16 vCPUs (AMD EPYC), summing to 41 s.", "PBEsol+U DFPT permittivity and Born charges with their ground state (12 atoms, 100 k-points, 384-point k-mesh for the field's response in a reduced basis, spin-polarised): 2.1 min on 16 vCPUs (AMD EPYC).", "phonopy, phonon spectrum and thermal properties from given force constants (6 atoms): 2 s on 4 vCPUs (AMD EPYC).", "phonopy, phonon density of states from given force constants (6 atoms): 2 s on 4 vCPUs (AMD EPYC).", "phonopy, phonon dispersion from given force constants (6 atoms): 2 s on 4 vCPUs (Intel Xeon).", "Together these used 8.4 vCPU-hours."]}}